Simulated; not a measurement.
{"formula": "FePd6In", "space_group": "P4/mmm", "property": "electric field gradients and quadrupole couplings", "method": {"name": "r²SCAN", "program": "our DFT code", "known_error": "In our tests on 74 crystals, none a known magnet or with a U, 83 quadrupole couplings lay typically 10% from the measured ones, but small ones can be far off, and in four salts with nearly degenerate d orbitals Fe's Mössbauer splittings were mostly 1.6 to 3 times too large."}, "notes": ["The gradients are for atoms at rest. Vzz is the tensor's principal value of largest size. A coupling is the size of eQVzz/h, for the isotope's tabulated quadrupole moment Q (Stone, IAEA, INDC(NDS)-0833, 2021). A site's number counts its element's sites in the structure's order.", "Spin–orbit coupling is left out, which can move the gradients at and beside In. In our tests it moved some heavy elements' by next to nothing, and Bi's in Bi₂Se₃ by over half.", "The gradients are those of the magnetic state, whose order, uneven filling of the orbitals or slight distortion can give a site a gradient or an asymmetry that the structure's symmetry forbids. Where it makes a site's atoms differ, the largest is given. An NQR line leaves out the hyperfine field of that order, which would split it.", "The remaining notes are on the crystal's structure and ground state.", "r²SCAN puts the magnetic metals Cr, Fe and Co too low in energy beside many of their compounds, so one that has been made can seem unstable, most of all where that element is among its competing phases.", "r²SCAN can give a metal moments that are too large, or that the real one lacks, and can choose the wrong order."], "caution": "Some of these results are doubtful; see the notes after them.", "structure": {"cell": {"a": 3.943, "c": 7.812}, "sites": [["Fe", "1a", 0, 0, 0], ["Pd", "1c", 0.5, 0.5, 0], ["Pd", "1d", 0.5, 0.5, 0.5], ["Pd", "4i", 0, 0.5, 0.238], ["In", "1b", 0, 0, 0.5]], "relaxed_in": "r²SCAN", "starting_structure": "a calculated one from the Alexandria database"}, "values": {"sites": {"Fe": {"Vzz_1e21_V_per_m2": -0.19, "asymmetry": 0.0}, "Pd1": {"Vzz_1e21_V_per_m2": -2.84, "asymmetry": 0.0, "isotope": "105Pd", "quadrupole_coupling_size_MHz": 45.4, "highest_NQR_line_MHz": 13.6}, "Pd2": {"Vzz_1e21_V_per_m2": -4.6, "asymmetry": 0.0, "isotope": "105Pd", "quadrupole_coupling_size_MHz": 73.4, "highest_NQR_line_MHz": 22.0}, "Pd3": {"Vzz_1e21_V_per_m2": -4.25, "asymmetry": 0.02, "isotope": "105Pd", "quadrupole_coupling_size_MHz": 67.9, "highest_NQR_line_MHz": 20.4}, "In": {"Vzz_1e21_V_per_m2": 0.67, "asymmetry": 0.0, "Vzz_axis": "along c", "isotope": "115In", "quadrupole_coupling_size_MHz": 12.6, "highest_NQR_line_MHz": 2.1}}}, "ground_state": {"method": "r²SCAN", "program": "our DFT code", "energy_above_hull_meV_per_atom": 17, "magnetic_order": "ferromagnetic"}, "notes_on_the_results": {"notes": ["By Löwdin's projections, In's p orbital along the axis of Vzz holds 0.73 electrons, and the two across it 0.68 each on average. These counts move charge from anions to cations, so they compare only between sites with like neighbours, and to about 0.03 electron. In our tests an imbalance of under 0.2 electron followed the gradient poorly.", "The gradient at Pd1, Pd2 and Pd3 is what is left of large parts that cancel. In our repeats of gradients over 0.3 × 10²¹ V/m² that passed our other checks, our DFT code's and VASP's sizes differed by over a quarter at 3 of 36 sites of Pd and 12 of 55 of Pt.", "At Fe, Pd1, Pd2 and Pd3, a coarser mesh of k-points may change the gradient by up to a quarter, or by 0.04 × 10²¹ V/m² where it is small."]}, "run_times": {"this_property": ["Our DFT code, r²SCAN single point with electric field gradients, 2 runs (8 atoms, spin-polarised): 52 s (1,536 k-points) and 95 s (3,150 k-points) on 16 vCPUs (Intel Xeon).", "Our DFT code, r²SCAN single point (8 atoms, 784 k-points, spin-polarised): 2.7 min on 4 vCPUs (Intel Xeon).", "Together these used 50 vCPU-minutes."]}}